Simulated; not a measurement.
{"formula": "Li2Ba2BiP", "space_group": "P-6m2", "property": "relaxed structure and formation energy", "method": {"name": "r²SCAN+rVV10", "program": "dft"}, "notes": ["A learned potential took the relaxation's first steps, and DFT finished it. No distortion of lower symmetry was looked for, except any that an order of spins or orbitals brings, so the crystal may be unstable against one.", "The values with spin–orbit coupling rest on a further run, with no atom moved. All the others leave it out.", "The hull is built from a list of measured and predicted phases of these elements, in the same method. Most of those were relaxed by a learned potential and then loosely by DFT, which in a few left the potential's cell as it was.", "Without spin–orbit coupling, which lowers free atoms of Tl, Pb, Bi and Po, the cohesive energy is too high.", "A label such as Li1 counts that element's sites, in the structure's order.", "Our list of phases has no other structure of this formula, so none was compared.", "Its two gaps alone don't show whether spin–orbit coupling has inverted the bands.", "Without spin–orbit coupling, the gap in r²SCAN+rVV10 of a compound of Pb, Bi or Po can be far wider than the real one, as it is in PbTe and Bi₂Te₃.", "With spin–orbit coupling a gap in r²SCAN+rVV10 is usually too narrow, unless the bands are inverted, so it needn't be nearer the real one than the gap without."], "values": {"formation_energy_eV_per_atom": -1.036, "energy_above_hull_meV_per_atom": 38, "cohesive_energy_eV_per_atom": 3.33, "band_gap_eV": 0.94, "gap_is_direct": false, "least_direct_gap_eV": 0.99, "density_g_per_cm3": 5.02, "volume_Å3_per_atom": 29.11, "magnetic_order": "none", "formation_energy_with_spin_orbit_eV_per_atom": -1.028, "band_gap_with_spin_orbit_eV": 0.48, "least_direct_gap_with_spin_orbit_eV": 0.53, "dimensions_of_bonding": 3, "is_polar": false, "nearest_neighbours_Å": {"Li–Bi": 2.74, "Li–P": 2.74, "Li–Ba": 3.45}, "neighbours": {"Li1": "3 P at 2.74 Å and 6 Ba at 3.45 Å [LiP₃ trigonal plane]", "Li2": "3 Bi at 2.74 Å and 6 Ba at 3.63 Å", "Ba": "6 Li (3 at 3.45 and 3 at 3.63 Å), 3 P at 3.45 Å and 3 Bi at 3.63 Å", "Bi": "3 Li at 2.74 Å and 6 Ba at 3.63 Å", "P": "3 Li at 2.74 Å and 6 Ba at 3.45 Å"}, "lowest_mixture_of_other_formulas": [{"formula": "LiBaBi", "space_group": "P6_3/mmc", "share_of_atoms": 0.5, "formation_energy_eV_per_atom": -1.034, "structure_is_by_analogy": true}, {"formula": "LiBaP", "space_group": "P6_3/mmc", "share_of_atoms": 0.5, "formation_energy_eV_per_atom": -1.116, "structure_is_from": "the Materials Project"}], "energy_above_that_mixture_meV_per_atom": 38}, "structure": {"cell": {"a": 4.749, "c": 8.942}, "sites": [["Li", "1a", 0, 0, 0], ["Li", "1d", "1/3", "2/3", 0.5], ["Ba", "2i", "2/3", "1/3", 0.234], ["Bi", "1b", 0, 0, 0.5], ["P", "1c", "1/3", "2/3", 0]], "relaxed_in": "r²SCAN+rVV10", "before_relaxation": {"source": "a calculated one from the Open Quantum Materials Database", "space_group": "P-6m2", "cell": {"a": 4.764, "c": 8.984}, "sites": [["Li", "1a", 0, 0, 0], ["Li", "1d", "1/3", "2/3", 0.5], ["Ba", "2i", "2/3", "1/3", 0.2336], ["Bi", "1b", 0, 0, 0.5], ["P", "1c", "1/3", "2/3", 0]]}}, "notes_on_the_results": {"notes": ["Through its 3 P, Li1 shares edges with 6 Ba, and corners with 6 Li (Li–P–Li 120°) and 6 Ba. Through its 3 P, Ba shares a face with 1 Ba, edges with 3 Li, and corners with 3 Li and 12 Ba (Ba–P–Ba 87 to 133°). That count leaves out Bi.", "The formation energy is relative to bcc Li, bcc Ba, rhombohedral Bi and black P (measured enthalpies usually start from red P or else from white P, which lies higher).", "No moments survive from a start with parallel spins.", "The band gap is indirect, from Γ to M. The least direct gap lies at Γ."], "on_the_method": {"known_error": "On compounds with a large volume per atom in our tests, it missed measured formation enthalpies by 0.06 eV per atom and volumes by 1.7% on average. Its competing phases and elements may have used any of our builds. Put on one zero, their energies agreed within 0.13 meV per atom in nine of ten, but about one magnetic run in fifty ended in another state."}}, "run_times": {"relaxation_and_ground_state": ["The learned potential PET-MAD, first guess at the structure, which DFT may not use (6 atoms): 13 s on 4 vCPUs (AMD EPYC).", "r²SCAN+rVV10 single point, 3 runs (6 atoms): from 11 s (81 k-points) to 17 s (75 k-points, spin-polarised) on 4 vCPUs (Intel Xeon), summing to 41 s.", "r²SCAN+rVV10 relaxation (6 atoms, 144 k-points, 5 steps): 14 s on 4 vCPUs (Intel Xeon).", "r²SCAN+rVV10 single point with band energies, 2 runs (6 atoms, 196 k-points): 19 s (bands at 18 k-points) and 31 s (bands at 84 k-points) on 4 vCPUs (Intel Xeon).", "r²SCAN+rVV10+SOC single point with band energies (6 atoms, 81 k-points, bands at 9 k-points): 8 s on 4 vCPUs (Intel Xeon).", "r²SCAN+rVV10+SOC single point with band energies (6 atoms, 81 k-points, with a search for the band edges over many further k-points): 16 s on 16 vCPUs (Intel Xeon).", "Together these used 13 vCPU-minutes."]}}